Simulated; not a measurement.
{"material": "amorphous Ga₂₉In₂₉Si₂₉Zn₁₃ oxide", "nominal_atomic_percent": {"Ga": 11.24, "In": 11.24, "O": 61.24, "Si": 11.24, "Zn": 5.04}, "how_its_cells_were_made": "The learned potential PET-MAD-S 1.6 cooled 6 melts of about 98 atoms (starting temperature 3600 to 4300 K) at 79 to 94 K/ps, with its pressure corrected to DFT's, to 45% of their starting temperature, and then to 300 K in a few ps. VASP, in r²SCAN+rVV10 without spin, then relaxed each glass's atoms and volume at 0 K. Springs kept the hot anions from pairing. So fast a quench leaves more disorder than a real glass has, and the composition may really crystallise or unmix.", "cell": "Number 3 of 6. One cell's values scatter about the glass's.", "atoms_in_the_cell": {"Ga": 11, "In": 11, "O": 60, "Si": 11, "Zn": 5}, "structure": {"method": "A learned potential's quench, last relaxed in r²SCAN+rVV10 by our DFT code.", "cubic_cell_side_angstrom": 10.783, "positions_angstrom": {"Ga": [[7.32, 1.38, 10.61], [1.55, 5.18, 9.26], [6.08, 6.15, 5.09], [8.24, 1.96, 7.83], [2.81, 8.74, 0.27], [9.4, 8.95, 0.55], [9.34, 5.42, 8.74], [4.56, 3.61, 9.42], [4.78, 8.43, 5.77], [2.35, 6.96, 6.74], [6.0, 9.09, 10.26]], "In": [[2.08, 1.95, 8.37], [7.7, 10.64, 5.75], [7.37, 6.86, 1.92], [10.68, 0.39, 9.79], [4.08, 0.77, 0.74], [4.66, 0.28, 4.15], [10.34, 10.68, 3.05], [2.91, 9.92, 8.35], [10.2, 7.96, 5.78], [3.13, 4.98, 4.56], [1.99, 9.15, 4.33]], "O": [[5.3, 4.48, 4.57], [6.75, 3.07, 10.17], [7.75, 5.52, 5.4], [8.7, 1.17, 9.42], [8.45, 8.89, 6.56], [4.19, 2.87, 0.32], [5.18, 3.16, 7.79], [9.76, 8.92, 9.53], [0.64, 2.3, 9.94], [6.62, 4.9, 1.4], [5.9, 0.16, 10.48], [0.04, 6.45, 9.68], [9.12, 1.14, 6.45], [0.57, 7.88, 7.53], [2.46, 1.69, 1.95], [2.94, 6.96, 0.67], [2.71, 6.46, 8.52], [6.23, 7.44, 6.59], [5.81, 7.74, 0.76], [1.43, 7.35, 5.13], [2.61, 0.46, 4.25], [6.64, 1.03, 7.48], [2.79, 3.81, 8.89], [0.61, 8.73, 2.66], [5.75, 10.04, 5.6], [10.33, 10.47, 0.95], [7.83, 1.21, 1.55], [8.69, 6.71, 7.65], [10.01, 4.19, 5.56], [0.96, 6.17, 2.42], [5.21, 1.95, 5.49], [5.46, 5.22, 9.82], [9.48, 7.31, 1.45], [7.76, 9.34, 1.26], [8.22, 5.32, 10.16], [0.98, 0.1, 7.95], [4.02, 8.9, 4.09], [0.99, 2.51, 6.63], [8.28, 3.78, 7.45], [2.56, 3.08, 4.24], [3.38, 5.1, 2.43], [8.29, 10.49, 3.64], [3.48, 9.71, 1.59], [6.2, 7.21, 3.56], [7.01, 8.5, 8.87], [3.84, 0.89, 7.43], [0.36, 1.66, 3.61], [5.82, 10.43, 2.55], [1.76, 5.04, 6.19], [4.11, 6.53, 5.59], [4.2, 8.72, 9.68], [2.78, 0.5, 9.94], [9.63, 7.13, 3.97], [0.1, 9.94, 5.05], [1.46, 8.81, 9.84], [0.1, 4.56, 8.07], [3.22, 8.73, 6.73], [1.7, 4.73, 0.35], [7.53, 3.0, 4.94], [5.51, 2.38, 3.06]], "Si": [[7.4, 10.62, 2.26], [8.39, 4.13, 5.82], [0.26, 7.96, 9.11], [7.56, 7.87, 7.51], [5.2, 1.7, 7.14], [5.96, 3.01, 4.46], [10.6, 7.3, 2.72], [2.22, 5.75, 1.48], [1.96, 1.82, 3.51], [6.84, 4.64, 10.57], [0.53, 4.04, 6.53]], "Zn": [[1.87, 2.78, 0.5], [4.27, 6.74, 9.71], [0.2, 0.72, 6.21], [4.89, 3.87, 1.9], [4.95, 8.46, 2.43]]}}, "density": {"method": "The volume that VASP's r²SCAN+rVV10 gave after the learned potential's quench.", "known_error": "It was 4% from the measured density (root mean square) in 45 oxide glasses and dense films.", "g_per_cm3": 4.8}, "thermal_conductivity": {"method": "Calculated by the harmonic theory of Allen and Feldman, in r²SCAN+rVV10 without spin, by our plane-wave PAW DFT code. That relaxed the cell's atoms again at its volume, to 0.003 eV/Å, and found its force constants by perturbation theory, at 500 eV and Γ. They were interpolated to 4×4×4 wavevectors, with the long-ranged forces of the Born charges. A mode's diffusivity sums its couplings to the others by the heat flux, and we gave that sum's delta function a Gaussian's standard deviation of 1.2 meV, which is four spacings of the lower half of the modes. The modes have Bose–Einstein statistics, and the structure is frozen at every temperature. Anharmonicity, the long free paths of sound waves, any electrons' heat and a film's interfaces are left out.", "known_error": "It usually reads low, and it failed its check on films. For about 55 bulk oxide glasses at room temperature, it gave a median 0.8 of the measured value, and 0.65 to 1.1 for eight in ten. About a quarter of those were measured as diffusivities, which we multiplied by our own heat capacities. For 19 oxide and nitride films the median was 0.8 too, but that range was 0.5 to 1.6, and it predicted the changes between one laboratory's films no better than assuming none. In–Zn and In–Ga–Zn oxides read 0.45 to 0.75, and no oxide of Hf or Zr could be checked. Other temperatures are nearly unchecked, and the cold values can be much lower still, as Si₃N₄'s was at 100 K.", "at_300_k_w_per_m_k": 0.664, "along_x_y_and_z_at_300_k_w_per_m_k": [0.679, 0.666, 0.646], "by_temperature_w_per_m_k": {"100 K": 0.389, "150 K": 0.503, "200 K": 0.577, "250 K": 0.628, "300 K": 0.664, "400 K": 0.71, "500 K": 0.736, "600 K": 0.753}}, "dielectric_response": {"method": "Perturbation theory in r²SCAN+rVV10 by our DFT code, on a shifted 2×2×2 mesh, with the ions' part from the harmonic modes at Γ. One soft mode can dominate that part in a cell.", "known_error": "These weren't themselves checked against measurements. In 356 oxide cells both constants were a median 2% above those of a method in VASP, whose static constant erred by about 25% against measured oxides. That one was 1.6 to 1.8 times too high for five of nine films with much La or Zr, and only 0.4 to 0.6 of the four highest measured constants, those of Nb₂O₅, SrTa₂O₆, LaLuO₃ and a bismuth borate.", "electronic_dielectric_constant": 3.29, "static_dielectric_constant": 11.2, "mean_born_charges_e": {"Ga": 2.94, "In": 3.15, "O": -1.9, "Si": 3.28, "Zn": 2.13}}, "run_times": ["r²SCAN+rVV10 relaxation, perturbation theory with a field and Allen–Feldman sums in our DFT code (98 atoms): 615 s on 16 vCPUs (AMD EPYC)."]}